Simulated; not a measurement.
{"formula": "Ba8Rh2Au", "space_group": "C2/m", "property": "one free layer's structure and bands, and the energy to peel it off the crystal", "method": {"name": "r²SCAN+rVV10", "program": "dft", "known_error": "In our tests its exfoliation energies lay within the wide scatter of measurements for three crystals and 35% under the one measurement for a fourth, and of gapless layers only graphene has been compared, whose work function it put 0.3 eV too low."}, "notes": ["The layer's values leave out spin–orbit coupling.", "The layer was relaxed with about 14 Å of vacuum between its images, keeping its symmetry, and wasn't tested for distortions or unstable vibrations. Its cell is converged to about 0.3% by its stress, with any steps made between relaxations in fixed cells.", "The space group and the ground state are the bulk crystal's, as are the sizes of the errors in the later notes, though their warnings about the method hold for the layer too."], "caution": "Some of these results are doubtful; see the notes after them.", "structure": {"free_layer": {"layer_group_in_its_standard_setting": "c2/m11", "cell": {"a": 8.769, "b": 8.769, "gamma": 116.15}, "columns": ["element", "x", "y", "height_Å"], "atoms": [["Ba", 0.3624, 0.6376, -2.381], ["Ba", 0.8937, 0.1063, -2.065], ["Ba", 0.41, 0.1263, -1.286], ["Ba", 0.8737, 0.59, -1.286], ["Ba", 0.1263, 0.41, 1.286], ["Ba", 0.59, 0.8737, 1.286], ["Ba", 0.1063, 0.8937, 2.065], ["Ba", 0.6376, 0.3624, 2.381], ["Rh", 0.7701, 0.2299, -0.01], ["Rh", 0.2299, 0.7701, 0.01], ["Au", 0.5, 0.5, 0.0]], "relaxed_in": "r²SCAN+rVV10"}, "bulk_crystal": {"cell": {"a": 15.014, "b": 9.073, "c": 7.647, "beta": 90.53}, "sites": [["Ba", "4i", 0.1347, 0, 0.6857], ["Ba", "4i", 0.3852, 0, 0.2904], ["Ba", "8j", 0.1412, 0.2414, 0.1693], ["Rh", "4i", 0.2628, 0, 0.0121], ["Au", "2a", 0, 0, 0]], "relaxed_in": "r²SCAN+rVV10", "starting_structure": "a calculated one from the Alexandria database"}}, "values": {"exfoliation_energy_meV_per_Å2": 36.4, "exfoliation_energy_meV_per_atom": 226, "layer_band_gap_eV": 0.0, "layer_states_at_fermi_level_per_eV_per_atom": 0.82, "layer_work_function_eV": 2.49, "layer_magnetic_order": "none", "layer_thickness_between_outermost_nuclei_Å": 4.76, "layer_strain_when_freed_percent": {"least": -0.9, "greatest": 2.2}, "layer_spacing_in_the_crystal_Å": 7.65, "shortest_contact_between_layers_Å": 4.52}, "ground_state": {"method": "r²SCAN+rVV10", "program": "dft", "energy_above_hull_meV_per_atom": 30, "magnetic_order": "none"}, "notes_on_the_results": {"notes": ["Those differ slightly, which adds to the error of any difference between the runs, and can by itself fail a check.", "The shortest contact between the crystal's layers is Ba–Ba, which may be partly a chemical bond, unlike those in the van der Waals crystals of our tests."]}, "run_times": {"this_property": ["r²SCAN+rVV10 single point, 9 runs (11 atoms, 441 k-points): 30 to 68 s each on 16 vCPUs (AMD EPYC), summing to 7.5 min.", "r²SCAN+rVV10 single point, 4 runs (11 atoms, 49 k-points, cell with vacuum): from 35 s to 3.8 min (spin-polarised) on 16 vCPUs (AMD EPYC), summing to 8.6 min.", "r²SCAN+rVV10 relaxation in a fixed cell, 5 runs (11 atoms, 49 k-points, cell with vacuum): from 94 s (3 steps) to 4.8 min (7 steps) on 16 vCPUs (AMD EPYC), summing to 15 min.", "r²SCAN+rVV10 single point with band energies (11 atoms, 49 k-points, bands at 73 k-points, cell with vacuum): 68 s on 16 vCPUs (AMD EPYC).", "Together these used 8.5 vCPU-hours."]}}